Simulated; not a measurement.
{"formula": "Er5Rh4Ge10", "space_group": "P4/mbm", "property": "orbital make-up of the electronic states", "method": {"name": "r²SCAN, with Löwdin's projections of the states", "program": "our DFT code", "known_error": "In our tests on 61 crystals, our DFT code and VASP agreed within 0.05 eV on a centre and 1 point on a share nine times in ten, but another choice of orbitals often changes a share by 10 to 60% of itself, and typically moves a centre by 0.1 eV, or by 0.3 for an early metal's d and 0.7 for a metal's p."}, "notes": ["Our DFT code projects the states on free atoms' orbitals, made orthogonal by Löwdin's method, and our own script averages over energy, so counts and shares are approximate.", "A shell's centre is the mean energy of the middle 80% of its filled states, over all its element's atoms, and its marks are the means around their 10% and 90% points. Its count includes its share of the bonds, so a formally empty shell has one too.", "Energies are from the Fermi level, and states are counted down to −12 eV, or −17 for Er 5d, Ge 4s and Ge 4p. A shell may have gaps between its marks, so its centre is a mean and needn't be a level. Weight in a distant band can pull a mark far out, and the centre too.", "Densities of states are of both spins, and are converged to about 5%, except beside narrow peaks and in dips. Those at the Fermi level are averaged over about 0.1 eV, so beside a steep edge they take in its tail.", "The rest of the states lies in shells that aren't named, such as most elements' outer s, or in no orbital, as between the atoms. Most metals' empty p shells aren't projected on, so their neighbours' counts and shares take in part of that weight.", "The d shell of Er is wide enough to take in part of the neighbours' states, so its weight in the filled states and at the Fermi level can be too high.", "The remaining notes are on the crystal's structure and ground state.", "Er is calculated as trivalent, with its 4f electrons held in the core, so their moment and levels are left out. Its PAW file is pslibrary's, regenerated with an added f projector that was set by agreement with VASP."], "structure": {"cell": {"a": 12.917, "c": 4.251}, "sites": [["Er", "2a", 0, 0, 0], ["Er", "4h", 0.1129, 0.6129, 0.5], ["Er", "4h", 0.3258, 0.8258, 0.5], ["Rh", "8i", 0.0211, 0.2452, 0], ["Ge", "4g", 0.4331, 0.9331, 0], ["Ge", "8i", 0.1622, 0.7991, 0], ["Ge", "8j", 0.0043, 0.1572, 0.5]], "relaxed_in": "r²SCAN", "starting_structure": "a calculated one from the Materials Project"}, "values": {"filled_shells": {"Er 5d": {"electrons_per_atom": 2.1, "centre_eV": -2.93, "lower_mark_eV": -8.8, "upper_mark_eV": -0.5}, "Rh 4d": {"electrons_per_atom": 8.4, "centre_eV": -3.12, "lower_mark_eV": -5.1, "upper_mark_eV": -1.2}, "Ge 4s": {"electrons_per_atom": 1.4, "centre_eV": -8.89, "lower_mark_eV": -11.0, "upper_mark_eV": -4.1}, "Ge 4p": {"electrons_per_atom": 2.8, "centre_eV": -3.26, "lower_mark_eV": -7.0, "upper_mark_eV": -0.8}}, "states_at_the_fermi_level_per_eV_per_atom": 0.34, "mean_states_per_eV_per_atom_in_ranges_from_the_fermi_level": {"−1.5 to 0 eV": 0.52, "−0.3 to 0 eV": 0.37, "0 to 0.3 eV": 0.35, "0 to 1.5 eV": 0.28}, "shares_at_the_fermi_level_percent": {"Ge 4p": 36, "Er 5d": 31, "Rh 4d": 23, "Ge 4s": 5, "the rest": 5}, "states_at_the_fermi_level_per_eV_per_atom_of_its_element": {"Er 5d": 0.4, "Rh 4d": 0.37, "Ge 4s": 0.031, "Ge 4p": 0.23}}, "ground_state": {"method": "r²SCAN", "program": "our DFT code", "energy_above_hull_meV_per_atom": 0, "magnetic_order_without_4f_moments": "none"}, "notes_on_the_results": {"notes": ["Within 1.5 eV of the Fermi level the density of states, per eV and atom and averaged over about 0.1 eV, is highest (0.72) at the lower end of that range. Within 1.5 eV of the Fermi level it is lowest (0.21) at +1.30 eV."]}, "run_times": {"this_property": ["Our DFT code, r²SCAN single point with density of states (38 atoms, 72 k-points, 400-point k-mesh for the density of states): 4.7 min on 16 vCPUs (Intel Xeon)."]}}